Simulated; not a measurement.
{"formula": "C11H7N5", "space_group": "Cc", "property": "relaxed structure and formation energy", "method": {"name": "r²SCAN+rVV10", "program": "dft", "known_error": "On molecular and organic crystals with hydrogen in our tests, none with a Hubbard U, it put 14 formation energies 0.1 eV per atom below their measured enthalpies, and made volumes 5% too small, on average. Its competing phases and elements may have used any of our builds. Put on one zero, their energies agreed within 0.13 meV per atom in nine of ten, but about one magnetic run in fifty ended in another state."}, "notes": ["A learned potential took the relaxation's first steps, and DFT finished it. No distortion of lower symmetry was looked for, except any that an order of spins or orbitals brings, so the crystal may be unstable against one.", "The hull is built from a list of measured and predicted phases of these elements, in the same method. Most of those were relaxed by a learned potential and then loosely by DFT, which in a few left the potential's cell as it was.", "The formation energy leaves out zero-point energy, which matters with so much hydrogen.", "The cohesive energy is relative to free atoms, and not to free molecules.", "An organic compound can lie far above the hull and still keep, since its bonds change only over high barriers.", "The groups are judged by their atoms' distances, and leave out bonds to metals.", "A label such as C1 counts that element's sites, in the structure's order.", "The formation energy is relative to graphite, H₂ molecules and N₂ molecules.", "Our list of phases has no other structure of this formula, so none was compared.", "In a crystal of molecules, the gap in r²SCAN+rVV10 was typically 35 to 45% narrower than by G₀W₀ in our tests."], "structure": {"cell": {"a": 10.009, "b": 14.553, "c": 7.102, "beta": 117.43}, "sites": [["C", "4a", 0, 0.0064, 0], ["C", "4a", 0.0119, 0.1629, 0.495], ["C", "4a", 0.0575, 0.094, 0.0058], ["C", "4a", 0.058, 0.3596, 0.9678], ["C", "4a", 0.0805, 0.0742, 0.5074], ["C", "4a", 0.0944, 0.2483, 0.499], ["C", "4a", 0.165, 0.4235, 0.9749], ["C", "4a", 0.2002, 0.1016, 0.0224], ["C", "4a", 0.2259, 0.0635, 0.5269], ["C", "4a", 0.2848, 0.023, 0.0347], ["C", "4a", 0.3042, 0.4062, 0.9808], ["H", "4a", 0.0229, 0.3081, 0.4741], ["H", "4a", 0.1327, 0.2473, 0.3777], ["H", "4a", 0.1955, 0.2554, 0.6517], ["H", "4a", 0.2474, 0.1693, 0.0273], ["H", "4a", 0.2914, 0.1237, 0.5338], ["H", "4a", 0.3966, 0.03, 0.0475], ["H", "4a", 0.4909, 0.346, 0.4967], ["N", "4a", 0.1463, 0.484, 0.4797], ["N", "4a", 0.2632, 0.4417, 0.4876], ["N", "4a", 0.3598, 0.4924, 0.9878], ["N", "4a", 0.3769, 0.3285, 0.9818], ["N", "4a", 0.4692, 0.1932, 0.461]], "relaxed_in": "r²SCAN+rVV10", "before_relaxation": {"source": "a measured one from the Crystallography Open Database", "space_group": "Cc", "cell": {"a": 10.113, "b": 14.736, "c": 7.363, "beta": 118.15}, "sites": [["C", "4a", 0, 0.0058, 0], ["C", "4a", 0.0103, 0.1623, 0.4961], ["C", "4a", 0.0562, 0.0922, 0.0049], ["C", "4a", 0.0617, 0.3599, 0.9741], ["C", "4a", 0.0788, 0.0737, 0.5061], ["C", "4a", 0.0919, 0.2476, 0.4989], ["C", "4a", 0.1693, 0.4236, 0.9805], ["C", "4a", 0.1975, 0.0995, 0.0194], ["C", "4a", 0.222, 0.0632, 0.5227], ["C", "4a", 0.2805, 0.0221, 0.03], ["C", "4a", 0.3051, 0.407, 0.9842], ["H", "4a", 0.0277, 0.3001, 0.4824], ["H", "4a", 0.1171, 0.2462, 0.3858], ["H", "4a", 0.1841, 0.2522, 0.6305], ["H", "4a", 0.2383, 0.1578, 0.0221], ["H", "4a", 0.2793, 0.1153, 0.529], ["H", "4a", 0.378, 0.0283, 0.0424], ["H", "4a", 0.4997, 0.3553, 0.4986], ["N", "4a", 0.15, 0.4848, 0.485], ["N", "4a", 0.2661, 0.4423, 0.491], ["N", "4a", 0.3606, 0.4914, 0.9899], ["N", "4a", 0.3775, 0.3287, 0.9844], ["N", "4a", 0.4756, 0.1921, 0.4689]]}}, "values": {"formation_energy_eV_per_atom": 0.113, "energy_above_hull_meV_per_atom": 277, "cohesive_energy_eV_per_atom": 5.33, "band_gap_eV": 3.04, "gap_is_direct": false, "least_direct_gap_eV": 3.11, "density_g_per_cm3": 1.51, "volume_Å3_per_atom": 9.98, "magnetic_order": "none", "covalent_groups_of_non_metals_per_formula_unit": {"C11H7N5": 1}, "dimensions_of_bonding": 0, "is_polar": true, "nearest_neighbours_Å": {"C–H": 1.08, "C–N": 1.16, "N–N": 1.3, "C–C": 1.38}, "neighbours": {"C1, C2 and C7": "1 N at 1.32 to 1.38 Å and 2 C at 1.39 to 1.49 Å", "C3, C8, C9 and C10": "1 H at 1.08 to 1.09 Å and 2 C at 1.38 to 1.41 Å (C–C–C 118 to 121°)", "C4": "1 N at 1.16 Å and 1 C at 1.40 Å (N–C–C 180°)", "C5": "3 C (2 at 1.41 and 1 at 1.45 Å)", "C6": "3 H (2 at 1.09 and 1 at 1.10 Å) and 1 C at 1.49 Å", "C11": "2 N at 1.34 and 1.36 Å and 1 C at 1.40 Å", "H1, H2, H3, H4, H5, H6 and H7": "1 C at 1.08 to 1.10 Å", "N1": "1 N at 1.30 Å and 1 C at 1.36 Å (N–N–C 110°)", "N2": "2 N at 1.30 and 1.36 Å (107° apart)", "N3": "1 N at 1.36 Å and 2 C at 1.36 and 1.38 Å", "N4": "2 C at 1.32 and 1.34 Å (117° apart)", "N5": "1 C at 1.16 Å"}, "lowest_mixture_of_other_formulas": [{"formula": "C3H6N6", "space_group": "P2_1/c", "share_of_atoms": 0.435, "formation_energy_eV_per_atom": -0.23}, {"formula": "C", "share_of_atoms": 0.391}, {"formula": "NH3", "space_group": "P2_13", "share_of_atoms": 0.174, "formation_energy_eV_per_atom": -0.365, "structure_is_from": "the Materials Project"}], "energy_above_that_mixture_meV_per_atom": 277}, "measured": ["Measured at 180 K: a = 10.113 Å, b = 14.736 Å, c = 7.363 Å and β = 118.15° (Smith et al., Organic & biomolecular chemistry, 2011; COD 7151702). The relaxed volume is 5.1% smaller. In the measured cell, the relaxed fractional coordinates put every atom but H within 0.06 Å of its measured place, and every H within 0.19 Å. A measured place of H is often rough, above all where it was found with X-rays, which hardly see H and put it too near the atom that it is bonded to.", "Measured: volume 10.52 Å³/atom (180 K, diffraction)."], "notes_on_the_results": {"notes": ["Its volume ends 5% smaller than in the measured structure from which it began. The calculation leaves out thermal and zero-point expansion.", "The strongest bonds, judged by their lengths, form separate C₁₁H₇N₅ groups, and the shortest contact between those is H–N at 2.24 Å. Between atoms other than H it is C–N at 3.20 Å.", "No moments survive from a start with parallel spins.", "The band gap is indirect, from the zone-boundary point k = (0.5, 0.5, 0) to Γ. The least direct gap lies at a point near k = (0.31, 0, −0.01). Here k is in the reciprocal axes of the conventional cell."]}, "run_times": {"relaxation_and_ground_state": ["The learned potential PET-MAD, first guess at the structure, which DFT may not use (46 atoms): 35 s on 4 vCPUs (AMD EPYC).", "r²SCAN+rVV10 single point (46 atoms, 3×3×3 k-mesh, spin-polarised): 16 s on 16 vCPUs (AMD EPYC).", "r²SCAN+rVV10 relaxation, 3 runs (46 atoms): from 11 s (24 k-points, 2 steps) to 25 s (3×3×3 k-mesh, 13 steps) on 16 vCPUs (AMD EPYC), summing to 52 s.", "r²SCAN+rVV10 single point with band energies, 3 runs (46 atoms, 24 k-points): from 8 s (bands at 10 k-points) to 18 s (bands at 67 k-points) on 16 vCPUs (AMD EPYC), summing to 40 s.", "Together these used 31 vCPU-minutes."]}}